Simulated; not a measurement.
{"formula": "La2Ni4InGa", "space_group": "P-3m1", "property": "relaxed structure and formation energy", "method": {"name": "r²SCAN", "program": "dft", "known_error": "On alloys and other crystals with few anions or none in our tests, it missed measured formation enthalpies by 0.05 eV per atom and volumes by 1.5% on average. Its competing phases and elements may have used any of our builds. Put on one zero, their energies agreed within 0.13 meV per atom in nine of ten, but about one magnetic run in fifty ended in another state."}, "notes": ["A learned potential took the relaxation's first steps, and DFT finished it. No distortion of lower symmetry was looked for, except any that an order of spins or orbitals brings, so the crystal may be unstable against one.", "The hull is built from a list of measured and predicted phases of these elements, in the same method. Most of those were relaxed by a learned potential and then loosely by DFT, which in a few left the potential's cell as it was.", "In our tests the cohesive energies of 22 transition metals missed by 0.4 eV per atom on average, and a compound carries its elements' errors in proportion.", "The states at the Fermi level are averaged over about 0.1 eV.", "A label such as Ni1 counts that element's sites, in the structure's order.", "Our list of phases has no other structure of this formula, so none was compared."], "values": {"formation_energy_eV_per_atom": -0.412, "energy_above_hull_meV_per_atom": 72, "cohesive_energy_eV_per_atom": 4.38, "band_gap_eV": 0.0, "states_at_fermi_level_per_eV_per_atom": 0.68, "unenhanced_sommerfeld_coefficient_mJ_per_K2_per_mol_of_atoms": 1.59, "density_g_per_cm3": 7.54, "volume_Å3_per_atom": 19.18, "magnetic_order": "none", "dimensions_of_bonding": 3, "is_polar": false, "nearest_neighbours_Å": {"Ni–Ga": 2.52, "Ni–In": 2.54, "La–Ni": 2.71}, "neighbours": {"La": "8 Ni at 2.71 to 3.17 Å, 3 Ga at 3.41 Å and 3 In at 3.48 Å", "Ni1": "3 Ga at 2.52 Å, 3 Ni at 2.61 Å and 4 La (1 at 2.71 and 3 at 3.16 Å)", "Ni2": "3 In at 2.54 Å, 3 Ni at 2.66 Å and 4 La (1 at 2.89 and 3 at 3.17 Å)", "In": "6 Ni at 2.54 Å and 6 La at 3.48 Å [distorted icosahedron]", "Ga": "6 Ni at 2.52 Å and 6 La at 3.41 Å [distorted icosahedron]"}, "lowest_mixture_of_other_formulas": [{"formula": "LaNi4Ga", "space_group": "Cmmm", "share_of_atoms": 0.5, "formation_energy_eV_per_atom": -0.408, "structure_is_by_analogy": true}, {"formula": "LaNiIn", "space_group": "C2/m", "share_of_atoms": 0.375, "formation_energy_eV_per_atom": -0.543, "structure_is_from": "OQMD"}, {"formula": "LaNiGa", "space_group": "P2_1/c", "share_of_atoms": 0.125, "formation_energy_eV_per_atom": -0.615, "structure_is_from": "the Materials Project"}], "energy_above_that_mixture_meV_per_atom": 72}, "structure": {"cell": {"a": 4.321, "c": 9.49}, "sites": [["La", "2d", "1/3", "2/3", 0.255], ["Ni", "2d", "1/3", "2/3", 0.5402], ["Ni", "2d", "1/3", "2/3", 0.9508], ["In", "1a", 0, 0, 0], ["Ga", "1b", 0, 0, 0.5]], "relaxed_in": "r²SCAN", "before_relaxation": {"source": "a calculated one from the Open Quantum Materials Database", "space_group": "P-3m1", "cell": {"a": 4.343, "c": 9.477}, "sites": [["La", "2d", "1/3", "2/3", 0.255], ["Ni", "2d", "1/3", "2/3", 0.5464], ["Ni", "2d", "1/3", "2/3", 0.9467], ["In", "1a", 0, 0, 0], ["Ga", "1b", 0, 0, 0.5]]}}, "notes_on_the_results": {"notes": ["The formation energy is relative to double hcp La, ferromagnetic fcc Ni, tetragonal In and α-Ga.", "No lower state came from starting with parallel or opposed spins."]}, "run_times": {"relaxation_and_ground_state": ["The learned potential PET-OMat, first guess at the structure, which DFT may not use (8 atoms): 7 s on 4 vCPUs (AMD EPYC).", "r²SCAN single point, 11 runs (8 atoms): from 9 s (243 k-points, light settings) to 21 s (243 k-points, spin-polarised, light settings) on 4 vCPUs (AMD EPYC), summing to 3.0 min.", "r²SCAN relaxation, 2 runs (8 atoms): 9 s (300 k-points, 6 steps) and 13 s (576 k-points, 4 steps) on 16 vCPUs (AMD EPYC).", "r²SCAN single point with band energies (8 atoms, 405 k-points, bands at 191 k-points): 10 s on 16 vCPUs (AMD EPYC).", "Together these used 21 vCPU-minutes."]}}